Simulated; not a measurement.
{"formula": "MnSe2", "space_group": "Cmce", "property": "magnetic ground state among collinear orders", "method": {"name": "r²SCAN+rVV10", "program": "dft", "known_error": "On metals of V to Ni other than oxides and halides in our tests, it told rightly whether a magnet has a net moment or is an antiferromagnet in 82 of 96, made strong magnets' net moments 14% too large on average, and gave moments to 13 of 22 that have no magnetic order. Its competing phases and elements may have used any of our builds. Put on one zero, their energies agreed within 0.13 meV per atom in nine of ten, but about one magnetic run in fifty ended in another state."}, "notes": ["The moments are spins alone, and a site's is that within a sphere whose radius is about 0.4 of its atom's shortest bond.", "The polarisation is averaged over about 0.1 eV.", "Moments that are too large can reverse the polarisation's sign, as they do in iron.", "In our tests, without rVV10, r²SCAN made most magnetic metals' net moments too large, a few by over half. A weak moment can be several times too large, and even a large one may not be real.", "Without a U, r²SCAN+rVV10 can turn an insulating sulfide or selenide with moments into a metal, as r²SCAN did GaV₄S₈ in our tests, though most such metals had no gap in HSE06 either.", "r²SCAN's large moments on Mn made several metals' volumes over 5% too large in our tests."], "caution": "Some of these results are doubtful; see the notes after them.", "values": {"magnetic_order": "ferromagnetic", "kind_of_order_is_decided_in_this_method": true, "net_moment_μB_per_formula_unit": 3.01, "magnetisation_T": 0.55, "site_moments_μB": {"Mn": 3.3, "Se": -0.17}, "spin_polarisation_at_fermi_level_percent": 83, "list_of_orders": [{"order": "parallel spins", "energy_meV_per_magnetic_atom": 0}, {"order": "spins opposed in none of the Mn–Mn pairs at 3.55 Å, none at 3.57 Å and 1/3 at 6.14 Å", "energy_meV_per_magnetic_atom": 6.8}, {"order": "spins opposed in none of the Mn–Mn pairs at 3.55 Å, none at 3.57 Å and 2/3 at 6.14 Å", "energy_meV_per_magnetic_atom": 11.1}, {"order": "spins opposed in half of the Mn–Mn pairs at 3.55 Å, none at 3.57 Å and 1/3 at 6.14 Å", "energy_meV_per_magnetic_atom": 20}, {"order": "spins opposed in all of the Mn–Mn pairs at 3.55 Å, none at 3.57 Å and 2/3 at 6.14 Å", "energy_meV_per_magnetic_atom": 58}]}, "measured": ["Measured on MnSe2 (cubic, Pa-3): ordered moment 5 μB (for Mn, 4.2 K).", "Measured on MnSe2 (pyrite, Pa-3): ordered moment 5 μB (for Mn).", "Measured on MnSe2 (P-3m1): saturation moment per atom 1.3 μB (monolayer, film, approximate, MBE-grown on GaSe-seeded GaAs)."], "structure": {"cell": {"a": 3.573, "b": 6.135, "c": 11.719}, "sites": [["Mn", "4a", 0, 0, 0], ["Se", "8f", 0, 0.1664, 0.381]], "relaxed_in": "r²SCAN+rVV10", "starting_structure": "a calculated one from the Alexandria database"}, "ground_state": {"method": "r²SCAN+rVV10", "program": "dft", "energy_above_hull_meV_per_atom": 7}, "notes_on_the_results": {"notes": ["By their coarse meshes of k-points, the list's energies can be several meV off.", "The crystal lies 7 meV per atom above another structure of this formula, one built by analogy with a form of VSe₂, in space group P-3m1.", "This is the lowest state found from 15 collinear starts. The list's distances and energies, per Mn, are from rougher runs with fewer k-points, on the structure relaxed from parallel spins. With the two compared states relaxed and with the full k-points, the best other state of short period (spins opposed in none of the pairs at 3.55 Å, none at 3.57 Å and 2/3 at 6.14 Å) lies 9.7 meV per Mn higher. An order that turns over less often, as with two layers up and two down, or unevenly, as with one spin in four, lies closer to parallel spins, at +6.8 meV per Mn with the full k-points, but isn't counted as the best other state. The list leaves out further states, from +47 up.", "It isn't a half-metal: the minority spin has a gap of 0.43 eV, but the Fermi level lies 0.10 eV below it."]}}